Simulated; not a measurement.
{"formula": "LiV4Ru5", "space_group": "P4/mmm", "property": "orbital make-up of the electronic states", "method": {"name": "r²SCAN, with Löwdin's projections of the states", "program": "our DFT code", "known_error": "In our tests on 61 crystals, our DFT code and VASP agreed within 0.05 eV on a centre and 1 point on a share nine times in ten, but another choice of orbitals often changes a share by 10 to 60% of itself, and typically moves a centre by 0.1 eV, or by 0.3 for an early metal's d and 0.7 for a metal's p."}, "notes": ["Our DFT code projects the states on free atoms' orbitals, made orthogonal by Löwdin's method, and our own script averages over energy, so counts and shares are approximate.", "A shell's centre is the mean energy of the middle 80% of its filled states, over all its element's atoms, and its marks are the means around their 10% and 90% points. Its count includes its share of the bonds, so a formally empty shell has one too.", "Energies are from the Fermi level, and states are counted down to −12 eV, or −17 for V 3d. A shell may have gaps between its marks, so its centre is a mean and needn't be a level. Weight in a distant band can pull a mark far out, and the centre too.", "Densities of states are of both spins, and are converged to about 5%, except beside narrow peaks and in dips. Those at the Fermi level are averaged over about 0.1 eV, so beside a steep edge they take in its tail.", "The rest of the states lies in shells that aren't named, such as most elements' outer s, or in no orbital, as between the atoms. Most metals' empty p shells aren't projected on, so their neighbours' counts and shares take in part of that weight."], "caution": "The crystal's structure or ground state is in some doubt; see the notes after the results.", "structure": {"cell": {"a": 2.979, "c": 14.806}, "sites": [["Li", "1a", 0, 0, 0], ["V", "2g", 0, 0, 0.1879], ["V", "2g", 0, 0, 0.3967], ["Ru", "1d", 0.5, 0.5, 0.5], ["Ru", "2h", 0.5, 0.5, 0.1013], ["Ru", "2h", 0.5, 0.5, 0.2988]], "relaxed_in": "r²SCAN", "starting_structure": "a calculated one from the Alexandria database"}, "values": {"filled_shells": {"V 3d": {"electrons_per_atom": 3.8, "centre_eV": -2.87, "lower_mark_eV": -4.9, "upper_mark_eV": -0.6}, "Ru 4d": {"electrons_per_atom": 7.3, "centre_eV": -3.22, "lower_mark_eV": -5.0, "upper_mark_eV": -1.3}}, "states_at_the_fermi_level_per_eV_per_atom": 0.64, "mean_states_per_eV_per_atom_in_ranges_from_the_fermi_level": {"−1.5 to 0 eV": 0.66, "−0.3 to 0 eV": 0.53, "0 to 0.3 eV": 0.95, "0 to 1.5 eV": 1.49}, "shares_at_the_fermi_level_percent": {"V 3d": 62, "Ru 4d": 29, "the rest": 9}, "states_at_the_fermi_level_per_eV_per_atom_of_its_element": {"V 3d": 1.0, "Ru 4d": 0.37}}, "ground_state": {"method": "r²SCAN", "program": "our DFT code", "energy_above_hull_meV_per_atom": 37, "magnetic_order": "ferromagnetic", "kind_of_order_is_decided_in_this_method": false}, "notes_on_the_results": {"notes": ["Within 1.5 eV of the Fermi level the density of states, per eV and atom and averaged over about 0.1 eV, is highest (1.88) at +1.05 eV. Within 1.5 eV of the Fermi level it is lowest (0.41) at −0.40 eV.", "The remaining notes are on the crystal's structure and ground state.", "The magnetic order is undecided, since the lowest states are too close to rank with confidence. DFT often gives a metal weak moments that the real one lacks, so this one's may not be real."]}, "run_times": {"this_property": ["Our DFT code, r²SCAN single point with density of states (10 atoms, 432 k-points, 2,420-point k-mesh for the density of states, spin-polarised): 55 s on 16 vCPUs (Intel Xeon)."]}}